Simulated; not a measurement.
{"formula": "Pt3Al", "space_group": "Pm-3m", "property": "surface energy and work function", "of": {"face": "(1 1 0)", "termination": "half a plane of PtAl, with 2 Pt at 1.38 Å beneath it as cut"}, "method": {"name": "r²SCAN on a slab", "program": "dft", "known_error": "In our r²SCAN tests, work functions were 0.2 eV too low on average and up to 0.7 (37 faces of 16 crystals), and five elements' mean surface energies within 21% of measurement; compounds' are untested."}, "notes": ["The surface stress is rough: in our test on one face of a metal, it went from 0.8 to 1.9 N/m with the mesh and the thickness.", "The cut leaves half of one plane on each side, and a face that ends in a whole plane can have very different values.", "The cut breaks 32.7 Pt–Al (2.75 Å) and 28.0 Pt–Pt (2.75 Å) bonds per nm², for the two new faces together.", "The slab is bare and stoichiometric. A learned potential (PET-OMat) chose its cut and starting positions, from which r²SCAN relaxed it. A reconstruction may have been missed, and no other thickness was tried.", "The values leave out spin–orbit coupling.", "The remaining notes are on the crystal's structure and ground state.", "A real form can lie above another if it is made at high pressure or temperature. DFT can also misrank two forms, as r²SCAN puts rutile above anatase, and hcp Co above bcc."], "caution": "The crystal's structure or ground state is in some doubt; see the notes after the results.", "structure": {"cell": {"a": 3.889}, "sites": [["Pt", "3c", 0, 0.5, 0.5], ["Al", "1a", 0, 0, 0]], "relaxed_in": "r²SCAN", "starting_structure": "a calculated one from the Materials Project", "slab": {"atoms": 48, "thickness_A": 16.5, "surface_cell": {"a": 6.74, "b": 6.74, "gamma": 70.5}}}, "values": {"surface_energy_J_per_m2": 2.0, "work_function_eV": 4.98, "tensile_surface_stress_averaged_over_directions_N_per_m": 1.9, "outer_atoms_move_out_from_slab_middle_A": {"Al": -0.34, "Pt": -0.5}}, "ground_state": {"method": "r²SCAN", "program": "dft", "energy_above_hull_meV_per_atom": 17, "magnetic_order": "none"}, "notes_on_the_results": {"notes": ["Relaxing forms new Pt–Pt bonds of 2.86 Å in place of severed ones.", "Another cut of this face gives 2.05 J/m², as the mean of its two sides.", "Another cut of this face gives 1.98 J/m².", "The remaining notes are on the crystal's structure and ground state.", "The crystal lies 17 meV per atom above another structure of this formula, one from the Materials Project in space group P4/mbm."]}, "run_times": {"this_property": ["The learned potential PET-OMat, first guess at the structure, which DFT may not use (4 atoms): 12 s on 4 vCPUs (Intel Xeon).", "The learned potential PET-OMat, screening and relaxations of candidate slabs, 3 runs (at most 112 atoms): from 30 s (1 face) to 60 s (8 faces) on 16 vCPUs (AMD EPYC), summing to 2.5 min.", "r²SCAN relaxation in a fixed cell, 5 runs (cell with vacuum): from 15 s (16 atoms, 100 k-points, 5 steps) to 1.8 min (48 atoms, 36 k-points, 5 steps) on 16 vCPUs, summing to 3.4 min.", "r²SCAN relaxation in a fixed cell (48 atoms, 35 k-points, cell with vacuum, 5 steps): 4 s on one H100 GPU.", "r²SCAN single point, 9 runs: from 13 s (4 atoms, 3,332 k-points) to 4.0 min (48 atoms, 70 k-points, cell with vacuum) on 4 vCPUs, summing to 8.7 min.", "r²SCAN single point, 3 runs (cell with vacuum): from 31 s (24 atoms, 140 k-points) to 2.3 min (48 atoms, 81 k-points) on 16 vCPUs, summing to 3.5 min.", "Together these used 3.1 vCPU-hours and 4 s of an H100.", "These runs were for 6 cuts of its faces together."]}}